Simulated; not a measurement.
{"formula": "MnPd2Au5", "space_group": "Pbam", "property": "electric field gradients and quadrupole couplings", "method": {"name": "r²SCAN", "program": "our DFT code", "known_error": "These runs use our DFT code's usual PAW data, as the ground state did."}, "notes": ["The gradients are for atoms at rest. Vzz is the tensor's principal value of largest size. A coupling is the size of eQVzz/h, for the isotope's tabulated quadrupole moment Q (Stone, IAEA, INDC(NDS)-0833, 2021). A site's number counts its element's sites in the structure's order.", "Spin–orbit coupling is left out, which can move the gradients at and beside Au. In our tests it moved some heavy elements' by next to nothing, and Bi's in Bi₂Se₃ by over half.", "The gradients are those of the magnetic state, whose order, uneven filling of the orbitals or slight distortion can give a site a gradient or an asymmetry that the structure's symmetry forbids. Where it makes a site's atoms differ, the largest is given. An NQR line leaves out the hyperfine field of that order, which would split it.", "The remaining notes are on the crystal's structure and ground state.", "r²SCAN can give a metal moments that are too large, or that the real one lacks, and can choose the wrong order."], "caution": "Some of these results are doubtful; see the notes after them.", "values": {"sites": {"Mn": {"Vzz_1e21_V_per_m2": 1.36, "asymmetry": 0.25, "isotope": "55Mn", "quadrupole_coupling_size_MHz": 10.8, "highest_NQR_line_MHz": 3.21}, "Pd": {"Vzz_1e21_V_per_m2": -2.31, "asymmetry": 0.02, "isotope": "105Pd", "quadrupole_coupling_size_MHz": 36.8, "highest_NQR_line_MHz": 11.1}, "Au1": {"Vzz_1e21_V_per_m2": 9.23, "asymmetry": 0.74, "Vzz_axis": "at 72° to its shortest bond (to Pd)", "isotope": "197Au", "quadrupole_coupling_size_MHz": 122, "highest_NQR_line_MHz": 66.3}, "Au2": {"Vzz_1e21_V_per_m2": 6.23, "asymmetry": 0.06, "Vzz_axis": "at 19° to its shortest bond (to Mn)", "isotope": "197Au", "quadrupole_coupling_size_MHz": 82.3, "highest_NQR_line_MHz": 41.2}, "Au3": {"Vzz_1e21_V_per_m2": 7.05, "asymmetry": 0.92, "Vzz_axis": "along c", "isotope": "197Au", "quadrupole_coupling_size_MHz": 93.2, "highest_NQR_line_MHz": 52.8}}}, "structure": {"cell": {"a": 5.734, "b": 11.454, "c": 4.033}, "sites": [["Mn", "2a", 0, 0, 0], ["Pd", "4h", 0.2488, 0.1221, 0.5], ["Au", "2c", 0, 0.5, 0], ["Au", "4g", 0.0034, 0.2451, 0], ["Au", "4h", 0.2463, 0.8772, 0.5]], "relaxed_in": "r²SCAN", "starting_structure": "a calculated one from the Open Quantum Materials Database"}, "ground_state": {"method": "r²SCAN", "program": "our DFT code", "energy_above_hull_meV_per_atom": 0, "magnetic_order": "antiferromagnetic"}, "notes_on_the_results": {"notes": ["By Löwdin's projections in our DFT code, Au1's d orbitals hold 9.75 electrons, and dxy + dx²−y² − (dxz + dyz)/2 − dz² is +0.02, with z along the axis of Vzz; Au2's d orbitals hold 9.76 electrons, and dxy + dx²−y² − (dxz + dyz)/2 − dz² is +0.01, with z along the axis of Vzz; Au3's d orbitals hold 9.74 electrons, and dxy + dx²−y² − (dxz + dyz)/2 − dz² is +0.01, with z along the axis of Vzz. These counts move charge from anions to cations, so they compare only between sites with like neighbours, and to about 0.03 electron. A positive imbalance makes Vzz more positive, but uneven p orbitals, which aren't counted, often outweigh it.", "The gradient at Pd is what is left of large parts that cancel. In our repeats of gradients over 0.3 × 10²¹ V/m² that passed our other checks, our DFT code's and VASP's sizes differed by over a quarter at 3 of 36 sites of Pd.", "The gradient at Au1, Au2 and Au3 is less sure than the known error says. Those of linear gold(I) were 11 to 38% too small, and those of square-planar gold(III) up to 1.9 mm/s off, most of all where the measured one is near zero.", "At Mn and Pd, a coarser mesh of k-points may change the gradient by up to a quarter, or by 0.04 × 10²¹ V/m² where it is small.", "Where the asymmetry is near 1, Vzz's sign and axis say little."]}, "run_times": {"this_property": ["Our DFT code, r²SCAN single point with electric field gradients (16 atoms, 704 k-points, spin-polarised): 4.7 min on 16 vCPUs (Intel Xeon).", "Our DFT code, r²SCAN single point with electric field gradients on a coarser k-mesh as a check (16 atoms, 324 k-points, spin-polarised): 2.9 min on 16 vCPUs (Intel Xeon).", "Our DFT code, r²SCAN single point (16 atoms, 324 k-points, spin-polarised): 2.0 min on 16 vCPUs (Intel Xeon).", "Together these used 2.6 vCPU-hours."]}}